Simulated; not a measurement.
{"material": "YPd5Al2", "space_group": "I4/mmm (139)", "method": "Plane-wave PAW DFT in our DFT code, on a perfect, fully ordered crystal, which may really be disordered, or stable only at another pressure or temperature. The main method, r²SCAN, relaxed it at 0 K within its space group, and searched its primitive cell for a lower electronic or magnetic state. Its Fermi surface is in r²SCAN, PBEsol, LAK (the meta-GGA of Lebeda, Aschebrock and Kümmel), HSE06 and r²SCAN with spin–orbit coupling, all from that structure and any moments, with no further search. Spin–orbit coupling is left out unless it's named. The interpolated bands were cut into sheets at a row of energies, for a thermal mean at 295 K, and Chambers's formula was summed over the electrons' semiclassical orbits on them, without magnetic breakdown. Except in any section on phonons, the scattering isn't calculated. Every state is assumed to have either the same mean free path λ or the same relaxation time, whose size then cancels from the weak-field Hall coefficient.", "definitions": "The Hall tensor R is that of E = (R B) × J, and is negative for electrons. Its mean is a third of its trace. The Hall density is 1/|eR|, from that mean, and counts the carriers only for a single round pocket. ρλ is the resistivity times an equal path, and its mean is that of the mean conductivity. The Hall mobility is the size of the mean R over the mean resistivity, so in an anisotropic metal it mixes directions. It's left out where the anisotropy is extreme, or puts it above the mobility for every choice of axes. The ballistic conductance is per area of the named plane. x lies along a, y in the plane of a and b, and z at right angles to both.", "tests": "Our tests, as shares of a Hall tensor's largest component (or of 0.5e-10 m³/C, if that is more), for assumed scattering: in the main method, finer meshes and sheets moved about 4,000 metals' tensors at 0 K by a median 0.3%, about one in 100 by over 10%, and the worst by 56%. Our own sum over the triangles stands in for the orbits where the usual sheets failed, where ρλ differs over tenfold between directions, or where the tensors at 0 and 295 K lie very far apart. In PBEsol, VASP with BoltzTraP2 repeated 131 cells of up to 8 atoms within a median 2.5% for equal paths and 5% for equal times, though a tenth were over about 20% off, and the worst 73%. The finer settings moved the mean transverse magnetoresistance at 100 T nm by a median 0.3% of itself and up to 20%, where it's over 0.001%. HSE06's k-mesh is twice as coarse as the others', and neither it nor the phonons' meshes were tested.", "lab_check": "Our Hall coefficients missed their lab check, which was fixed beforehand for equal paths. In 15 nonmagnetic compounds at room temperature, two of them silicides and none an aluminide, the main method's differed from the measured ones by a median 59%, with one sign wrong, and 5 of 14 elements' signs were wrong too. For equal times the compounds' differed by 57%, with no sign wrong. With the phonons' own scattering they differed by 39%, with no sign wrong, in the 14 that gave a value. Most of the measurements are of films or were read off figures, and three doubtful ones were left out. Other studies of three of our worst misses, which we looked for only afterwards, differ from those used by up to tenfold and lie nearer to ours, so these figures may overstate our errors up to twofold.", "doubts": ["Some of these results are doubtful; see the notes after them."], "with_the_phonons'_scattering": "Its phonons weren't calculated, so its stability is unchecked too.", "Hall_coefficient_at_295_K_for_assumed_scattering_1e-10_m3_C": {"r²SCAN": {"equal_mean_free_paths": {"field along a": 0.072, "field along c": 2.17, "mean": 0.771}, "equal_relaxation_times": {"field along a": -5.59, "field along c": 0.786, "mean": -3.47}}, "PBEsol": {"equal_mean_free_paths": {"field along a": 0.104, "field along c": 2.16, "mean": 0.791}, "equal_relaxation_times": {"field along a": -5.37, "field along c": 0.952, "mean": -3.26}}, "LAK": {"equal_mean_free_paths": {"field along a": 0.104, "field along c": 2.21, "mean": 0.805}, "equal_relaxation_times": {"field along a": -5.75, "field along c": 0.773, "mean": -3.57}}, "HSE06": {"equal_mean_free_paths": {"field along a": -0.181, "field along c": 2.22, "mean": 0.62}, "equal_relaxation_times": {"field along a": -5.48, "field along c": 0.862, "mean": -3.36}}, "r²SCAN with spin–orbit coupling": {"equal_mean_free_paths": {"field along a": 0.125, "field along c": 2.17, "mean": 0.805}, "equal_relaxation_times": {"field along a": -5.4, "field along c": 0.841, "mean": -3.32}}}, "its_mean_for_equal_paths": {"sign": "All 5 methods with a value have it positive, though they share that assumption.", "range_across_methods_1e-10_m3_C": 0.185, "as_percent_of_their_mean_size": 24.0, "equal_times_give_the_opposite_sign_in": ["r²SCAN", "PBEsol", "LAK", "HSE06", "r²SCAN with spin–orbit coupling"]}, "by_band_in_r²SCAN_for_equal_paths": {"about": "The bands near the Fermi level, upwards in energy, but for those with next to no part. Two that a screw axis sticks together on a face of the zone count as one.", "bands": [{"percent_of_the_conductivity": 21.1, "part_of_the_mean_Hall_coefficient_1e-10_m3_C": 1.18}, {"percent_of_the_conductivity": 57.9, "part_of_the_mean_Hall_coefficient_1e-10_m3_C": 1.57}, {"percent_of_the_conductivity": 21.0, "part_of_the_mean_Hall_coefficient_1e-10_m3_C": -1.98}]}, "magnetoresistance": {"about": "The rise of the resistivity in a field, in % and to no finer than 0.001, for equal paths. It depends only on the field times the path. A mean is over fields and currents along x, y and z. These values have no lab check.", "transverse_mean": {"r²SCAN": {"100 T nm": 0.85, "1000 T nm": 30.0}, "PBEsol": {"100 T nm": 0.81, "1000 T nm": 29.0}, "LAK": {"100 T nm": 0.9, "1000 T nm": 31.0}, "HSE06": {"100 T nm": 0.81, "1000 T nm": 30.0}, "r²SCAN with spin–orbit coupling": {"100 T nm": 0.83, "1000 T nm": 30.0}}, "longitudinal_mean": {"r²SCAN": {"100 T nm": 0.32, "1000 T nm": 10.0}, "PBEsol": {"100 T nm": 0.33, "1000 T nm": 10.0}, "LAK": {"100 T nm": 0.31, "1000 T nm": 11.0}, "HSE06": {"100 T nm": 0.3, "1000 T nm": 10.0}, "r²SCAN with spin–orbit coupling": {"100 T nm": 0.3, "1000 T nm": 10.0}}, "in_r²SCAN_at_100_T_nm": {"field along x": {"current along x": 0.25, "current along y": 0.39, "current along z": 1.0}, "field along y": {"current along x": 0.39, "current along y": 0.25, "current along z": 1.0}, "field along z": {"current along x": 1.1, "current along y": 1.1, "current along z": 0.46}}}, "Fermi_surface": {"r²SCAN": {"rho_lambda_1e-16_ohm_m2": {"along a": 17.3, "along c": 35.3, "mean": 20.8}, "mean_speed_1e5_m_s": 7.06, "ballistic_conductance_1e15_S_m2": {"(001)": 0.24, "(100)": 0.376, "(110)": 0.423, "(101)": 0.375, "(111)": 0.417}}, "PBEsol": {"rho_lambda_1e-16_ohm_m2": {"along a": 17.7, "along c": 35.5, "mean": 21.2}, "mean_speed_1e5_m_s": 6.67, "ballistic_conductance_1e15_S_m2": {"(001)": 0.242, "(100)": 0.37, "(110)": 0.416, "(101)": 0.37, "(111)": 0.409}}, "LAK": {"rho_lambda_1e-16_ohm_m2": {"along a": 17.0, "along c": 37.0, "mean": 20.7}, "mean_speed_1e5_m_s": 7.07, "ballistic_conductance_1e15_S_m2": {"(001)": 0.23, "(100)": 0.38, "(110)": 0.43, "(101)": 0.379, "(111)": 0.423}}, "HSE06": {"rho_lambda_1e-16_ohm_m2": {"along a": 17.1, "along c": 38.0, "mean": 20.9}, "mean_speed_1e5_m_s": 8.26, "ballistic_conductance_1e15_S_m2": {"(001)": 0.227, "(100)": 0.376, "(110)": 0.426, "(101)": 0.375, "(111)": 0.419}}, "r²SCAN with spin–orbit coupling": {"rho_lambda_1e-16_ohm_m2": {"along a": 17.3, "along c": 35.3, "mean": 20.9}, "mean_speed_1e5_m_s": 6.99, "ballistic_conductance_1e15_S_m2": {"(001)": 0.24, "(100)": 0.375, "(110)": 0.422, "(101)": 0.375, "(111)": 0.415}}}, "at_0_K": {"Hall_coefficient_1e-10_m3_C": {"r²SCAN": {"equal_mean_free_paths": {"field along a": -0.033, "field along c": 2.19, "mean": 0.71}, "equal_relaxation_times": {"field along a": -5.64, "field along c": 0.771, "mean": -3.5}}}, "largest_change_of_a_component_with_finer_meshes_and_sheets_in_r²SCAN": {"equal_mean_free_paths": {"1e-10_m3_C": 0.002, "percent_of_the_largest_component": 0.1}, "equal_relaxation_times": {"1e-10_m3_C": 0.008, "percent_of_the_largest_component": 0.1}}}, "copper_calculated_likewise": {"Hall_coefficient_at_295_K_1e-10_m3_C": {"with_the_phonons'_scattering": {"r²SCAN": -0.399, "PBEsol": -0.389, "RPBE": -0.477}, "equal_mean_free_paths": {"r²SCAN": -0.357, "PBEsol": -0.358, "LAK": -0.35, "HSE06": -0.375}, "equal_relaxation_times": {"r²SCAN": -0.452, "PBEsol": -0.453, "LAK": -0.444, "HSE06": -0.472}}, "transverse_magnetoresistance_at_100_T_nm_percent": {"r²SCAN": 0.027, "PBEsol": 0.027, "LAK": 0.027, "HSE06": 0.028}}, "structure_in_r²SCAN": {"conventional_cell": {"lengths_A": [4.112, 4.112, 14.8671], "angles_deg": [90.0, 90.0, 90.0]}, "primitive_vectors_A": [[-2.056, 2.056, 7.4336], [2.056, -2.056, 7.4336], [2.056, 2.056, -7.4336]], "fractional_sites": [["Y", 0.0, 0.0, 0.0], ["Pd", 0.5, 0.5, 0.0], ["Pd", 0.6447, 0.1447, 0.5], ["Pd", 0.1447, 0.6447, 0.5], ["Pd", 0.3553, 0.8553, 0.5], ["Pd", 0.8553, 0.3553, 0.5], ["Al", 0.2533, 0.2533, 0.0], ["Al", 0.7467, 0.7467, 0.0]]}, "notes_on_the_results": {"doubts": ["The mean Hall coefficient's sign depends on the scattering: r²SCAN's for equal paths is the opposite of that for equal times, and so may be wrong.", "In r²SCAN its bands' parts of the mean Hall coefficient for equal paths nearly cancel, so unequal scattering could change even its sign.", "In r²SCAN its ρλ differs 2-fold between directions, so a polycrystal's Hall coefficient can lie far from this mean."]}, "run_times": ["r²SCAN relaxation of the crystal, with a search for lower electronic states, in our DFT code (8 atoms): 542 s on 32 vCPUs (Intel Xeon).", "r²SCAN Fermi sheets at 295 K, with their orbits in a magnetic field, in our DFT code (8 atoms): 119 s on 16 vCPUs (Intel Xeon).", "r²SCAN Fermi sheets at 0 K, with their orbits in a magnetic field, in our DFT code, 2 runs (8 atoms): 51 to 86 s each on 16 vCPUs (Intel Xeon).", "PBEsol Fermi sheets at 295 K, with their orbits in a magnetic field, in our DFT code (8 atoms): 59 s on 16 vCPUs (Intel Xeon).", "LAK Fermi sheets at 295 K, with their orbits in a magnetic field, in our DFT code (8 atoms): 92 s on 16 vCPUs (AMD EPYC).", "HSE06 Fermi sheets at 295 K, with their orbits in a magnetic field, in our DFT code (8 atoms): 123 s on 16 vCPUs (AMD EPYC).", "r²SCAN with spin–orbit coupling Fermi sheets at 295 K, with their orbits in a magnetic field, in our DFT code (8 atoms): 132 s on 16 vCPUs (AMD EPYC)."]}